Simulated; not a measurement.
{"formula": "AsP5", "space_group": "Cm", "property": "band gap", "method": {"name": "HSE06, without phonons or spin–orbit coupling, but for the values that name the coupling", "program": "dft"}, "notes": ["Coordinates of k are in the reciprocal axes of the conventional cell."], "structure": {"cell": {"a": 10.765, "b": 3.351, "c": 8.118, "beta": 121.87}, "sites": [["As", "2a", 0, 0, 0], ["P", "2a", 0.0369, 0, 0.4886], ["P", "2a", 0.2589, 0, 0.1387], ["P", "2a", 0.4263, 0, 0.7675], ["P", "2a", 0.6025, 0, 0.701], ["P", "2a", 0.7919, 0, 0.3449]], "relaxed_in": "r²SCAN+rVV10", "starting_structure": "a calculated one from the Alexandria database"}, "values": {"band_gap_eV": 0.77, "gap_type": "direct", "valence_top_at": "zone-boundary point k = (1, 0, −0.5)", "conduction_bottom_at": "zone-boundary point k = (1, 0, −0.5)", "least_direct_gap_eV": 0.77, "band_gap_with_spin_orbit_eV": 0.77}, "ground_state": {"method": "r²SCAN+rVV10", "program": "dft", "energy_above_hull_meV_per_atom": 30, "band_gap_eV": 0.39, "magnetic_order": "none"}, "notes_on_the_results": {"notes": ["Spin–orbit coupling doesn't change the gap in r²SCAN on this structure, and so is taken not to change HSE06's."], "on_the_method": {"known_error": "In our tests on 27 semiconductors to which it gave under 1 eV, HSE06 missed the measured gap by 0.2 eV on average."}}, "run_times": {"this_property": ["HSE06 single point with band energies (6 atoms, 135 k-points, bands at 9 k-points): 17 s on 16 vCPUs (AMD EPYC).", "r²SCAN single point, 2 runs (6 atoms): 6 s (81 k-points) and 12 s (300 k-points) on 4 vCPUs (AMD EPYC).", "r²SCAN single point with band energies (6 atoms, 200 k-points, bands at 285 k-points): 12 s on 16 vCPUs (AMD EPYC).", "r²SCAN single point with band energies (6 atoms, 200 k-points, bands at 16 k-points): 11 s on 4 vCPUs (AMD EPYC).", "r²SCAN+SOC single point with band energies (6 atoms, 120 k-points, with a search for the band edges over many further k-points): 15 s on 16 vCPUs (AMD EPYC).", "Together these used 14 vCPU-minutes.", "Of these, the runs added for a study of the band edges with spin–orbit coupling (methods run: r²SCAN, r²SCAN+SOC) used 9.1 vCPU-minutes.", "A calculation may also rest on runs that weren't added for it."]}}